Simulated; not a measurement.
{"series": "Crystals of M(C11H18P)(CO) (C11H18P is CCP(CC)CCc1cc[cH-]c1)", "what_changes": "the metal M, or the crystal's form", "about": "These values are gathered from the members' own records, and the series may have further members that aren't given here. A pair of members is compared in the methods that have both. The methods disagree on it if two put it in opposite orders, each by more than any stated margin, and it's otherwise too close to tell if one is within that margin. Signs are counted likewise. A percentage is null where the mean size is within the margin. Agreement between methods doesn't show that they're right.", "quantities": [{"quantity": "the static energy of sublimation, in kJ/mol", "methods_and_checks": ["Plane-wave PAW DFT in VASP 6.6.1, at 520 eV, without spin–orbit coupling. rev-vdW-DF2 relaxed the crystal, with its cell and in its starting symmetry unless a mode at Γ proved clearly unstable, and the free molecule. r²SCAN-D4, r²SCAN+rVV10 and, in all but the dearest crystals, PBE0-D4 are single points on those structures. The compound is taken to stay this crystal and to evaporate whole: melting, other crystal forms, the loss of a ligand and decomposition weren't calculated, so a value doesn't show that it can be sublimed. In a check against measurements, rev-vdW-DF2 met our marks for enthalpies and temperatures, but missed our mark for changes between like compounds. They're mostly halides, carbonyls, cyclopentadienyls and β-diketonates, with no amide or alkoxide. Some vibrations, single points and gases' shapes were redone after its first scores. On 69 measured crystals the enthalpy's mean error was 13% in rev-vdW-DF2, 13% in r²SCAN-D4, 19% in r²SCAN+rVV10 and 11% in PBE0-D4, with biases of +8%, +3%, +17% and +3%. Part of that is the measurements', as two of one compound differ by 13% on average, in the 39 that have several. In rev-vdW-DF2 the change between 92 like pairs was off by 14 kJ/mol (81% of its mean size), with the right sign in 40 of the 53 changes of 10 kJ/mol or more. On 29, the kelvins at which a measured pressure is reached were off by 8%, 12%, 8% and 12%, in that order of methods, and the pressures by a mean 1.0, 1.6, 1.0 and 1.7 powers of ten. For the 16 metal-organics, hypothetical packings included, log10 of the calculated pressure over the measured one averaged +1.2, +1.9, +0.1 and +2.4, and 9 M(acac)3's entropies of sublimation were 12 to 20% too high, which r²SCAN+rVV10's high enthalpies offset. Hypothetical packings were off by 24% in 25 enthalpies and 15% in 6 temperatures, in rev-vdW-DF2. The worst temperature, ZrBr4's, was off by -44%."], "members": [{"member": "Rh(C11H18P)(CO) in Pna2_1, COD 7012482", "rev-vdW-DF2": 114.2, "r²SCAN-D4": 108.7, "r²SCAN+rVV10": 120.4, "PBE0-D4": 105.6}, {"member": "Ir(C11H18P)(CO) in Pna2_1, hypothetical, packed as its analogue in COD 7012482", "rev-vdW-DF2": 120.5, "r²SCAN-D4": 113.8, "r²SCAN+rVV10": 126.2, "PBE0-D4": 111.9}], "agreement": {"margin": 2.0, "all methods": {"on_each_member's_sign": {"agree": 2, "disagree": 0}, "on_each_pair's_order": {"agree": 1, "disagree": 0}}, "r²SCAN-D4 against rev-vdW-DF2": {"on_each_member's_sign": {"agree": 2, "disagree": 0}, "on_each_pair's_order": {"agree": 1, "disagree": 0}, "mean_difference": -6.1, "mean_absolute_difference_as_percent_of_the_mean_size": 5.2, "mean_absolute_difference_in_changes_between_members_as_percent_of_their_mean_size": 19.0}, "r²SCAN+rVV10 against rev-vdW-DF2": {"on_each_member's_sign": {"agree": 2, "disagree": 0}, "on_each_pair's_order": {"agree": 1, "disagree": 0}, "mean_difference": 5.95, "mean_absolute_difference_as_percent_of_the_mean_size": 5.1, "mean_absolute_difference_in_changes_between_members_as_percent_of_their_mean_size": 7.9}, "PBE0-D4 against rev-vdW-DF2": {"on_each_member's_sign": {"agree": 2, "disagree": 0}, "on_each_pair's_order": {"agree": 1, "disagree": 0}, "mean_difference": -8.6, "mean_absolute_difference_as_percent_of_the_mean_size": 7.3, "mean_absolute_difference_in_changes_between_members_as_percent_of_their_mean_size": 0.0}}}]}